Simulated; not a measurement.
{"formula": "GdBi2O4I", "space_group": "P4/mmm", "property": "dielectric response", "method": {"name": "r²SCAN finite displacements for the vibrations and the Born charges, by forces and Berry phases, and PBEsol perturbation theory for the electronic permittivity, at 0 K, in its magnetic order", "program": "dft", "known_error": "In our tests on magnetic insulators, nearly all with a U, PBEsol's electronic permittivity on its own structures was typically 17% above the measured one (17 crystals, whose mean errors ran from 5 to 40%), and in CrN, where it stood in as it does here, both permittivities were about 35% above those of one measured film."}, "notes": ["The indices and the reflectance, at normal incidence, hold well below the gap and above the vibrations, and the polarisability is by Clausius and Mossotti's relation. A single permittivity is a mean over directions, and the single index and the reflectance follow from the mean electronic permittivity. The principal indices are listed lowest first, and the birefringence is their spread.", "Tensors have x along a and y in the plane of a and b, and a Born tensor is that of the atom at its site's listed position, with a row for each direction of the field.", "The listed frequencies are harmonic, at Γ and transverse, with each degenerate set given once. Stability away from Γ wasn't calculated.", "The values leave out spin–orbit coupling.", "The remaining notes are on the crystal's structure and ground state.", "The gap in r²SCAN is typically 20 to 30% too narrow, by our tests.", "With spin–orbit coupling a gap in r²SCAN is usually too narrow, so it needn't be nearer the real one than the gap without.", "r²SCAN can choose the wrong magnetic order, or give one to a crystal that really has none."], "caution": "Some of these results are doubtful; see the notes after them.", "structure": {"cell": {"a": 3.936, "c": 9.703}, "sites": [["Gd", "1a", 0, 0, 0], ["Bi", "2h", 0.5, 0.5, 0.256], ["O", "4i", 0, 0.5, 0.1448], ["I", "1b", 0, 0, 0.5]], "relaxed_in": "r²SCAN", "starting_structure": "a measured one from the Crystallography Open Database"}, "values": {"static_permittivity": 27.6, "electronic_permittivity": 6.84, "ionic_permittivity": 20.8, "refractive_index": 2.62, "principal_refractive_indices": [2.463, 2.689, 2.689], "birefringence": 0.226, "reflectance_below_the_gap": 0.2, "electronic_polarisability_Å3_per_formula_unit": 23.7, "static_permittivity_tensor": [[32.4, 0, 0], [0, 32.4, 0], [0, 0, 18.0]], "electronic_permittivity_tensor": [[7.23, 0, 0], [0, 7.23, 0], [0, 0, 6.07]], "born_charges_e": [{"site": "Gd", "mean": 4.4, "tensor": [[3.79, 0, 0], [0, 3.79, 0], [0, 0, 5.63]]}, {"site": "Bi", "mean": 4.54, "tensor": [[5.31, 0, 0], [0, 5.31, 0], [0, 0, 3.01]]}, {"site": "O", "mean": -2.91, "tensor": [[-4.03, 0, 0], [0, -2.26, 0], [0, 0, -2.44]]}, {"site": "I", "mean": -1.86, "tensor": [[-1.84, 0, 0], [0, -1.84, 0], [0, 0, -1.9]]}], "infrared_active_frequencies_cm-1": [55, 67, 103, 190, 254, 395, 435], "permittivity_that_each_adds": [6.89, 2.77, 0.85, 0.05, 8.68, 1.17, 0.4], "other_optical_frequencies_cm-1": [57, 119, 259, 300, 412, 440, 524], "highest_polar_longitudinal_frequency_cm-1": 499}, "ground_state": {"method": "r²SCAN", "program": "dft", "energy_above_hull_meV_per_atom": 0, "magnetic_order": "antiferromagnetic"}, "notes_on_the_results": {"notes": ["Those differ slightly, which adds to the error of any difference between the runs, and can by itself fail a check.", "Perturbation theory here doesn't take r²SCAN with spin, so the electronic permittivity is PBEsol's, on the same structure. HSE06 gave no electronic permittivity. The response to a field didn't converge with the k-points of our usual mesh, and no finer one was run. So PBEsol stood in for HSE06. In our tests PBEsol+U's value was 8 to 34% above HSE06's in seven magnets, and 81% in one with a narrow gap, so it doesn't compare well with another crystal's in HSE06.", "Of the 20.8 that the ions add to the mean permittivity, 8.68 comes from the vibration at 254 cm⁻¹ (kinetic energy 89% O), 6.89 from that at 55 cm⁻¹ (83% I and 14% Bi) and 2.77 from that at 67 cm⁻¹ (81% I and 10% Gd). The polar vibrations' mean frequency, weighted by what each adds and taken over inverse squares, is 81 cm⁻¹.", "The lowest optical vibration's kinetic energy is 83% I and 14% Bi, and the highest one's 96% O.", "The structure's symmetry forbids piezoelectricity.", "For comparison, the crystal was relaxed again and calculated wholly in PBEsol. Its volume there is 3.0% smaller. Its gap on the k-mesh is then 1.40 eV. That gives a mean electronic permittivity of 6.94 and a static one of 26.2, with the lowest vibration at 57 cm⁻¹. That relaxation, and any run in PBEsol with phonons or Berry phases, count in this record's times, but not in its values.", "A separate calculation in HSE06, on the structure that is given, and free to go on to a finer k-mesh, gave a mean electronic permittivity of 5.72."]}, "run_times": {"this_property": ["r²SCAN finite-difference Γ-point phonons with their ground state (16 atoms, 75 k-points, spin-polarised): 2.0 min on 16 vCPUs (AMD EPYC).", "r²SCAN single point with Berry-phase polarisation, 3 runs (16 atoms, 108 k-points, spin-polarised): 26 to 50 s each on 4 vCPUs (AMD EPYC), summing to 2.1 min.", "r²SCAN single point with Berry-phase polarisation, 8 runs (16 atoms, 108 k-points, spin-polarised): 17 to 33 s each on 16 vCPUs (AMD EPYC), summing to 3.2 min.", "HSE06 single point (16 atoms, 16 k-points, spin-polarised): 24 s on 16 vCPUs (AMD EPYC).", "HSE06 DFPT permittivity and Born charges with their ground state (16 atoms, 16 k-points, spin-polarised): 9.5 min on 32 vCPUs (AMD EPYC).", "PBEsol single point, 2 runs (16 atoms, spin-polarised): 11 s (36 k-points) and 20 s (128 k-points) on 4 vCPUs (AMD EPYC).", "PBEsol single point with band energies, 3 runs (16 atoms, 128 k-points, spin-polarised): from 10 s (bands at 26 k-points) to 14 s (bands at 43 k-points) on 16 vCPUs (AMD EPYC), summing to 36 s.", "PBEsol single point with band energies (16 atoms, 128 k-points, bands at 13 k-points, spin-polarised): 22 s on 4 vCPUs (AMD EPYC).", "PBEsol DFPT permittivity and Born charges with their ground state (16 atoms, 16 k-points, spin-polarised): 2.4 min on 4 vCPUs (AMD EPYC).", "PBEsol DFPT permittivity and Born charges with their ground state (16 atoms, 75 k-points, 196-point k-mesh for the density and further k-points of its own for the field's response, spin-polarised): 99 s on 16 vCPUs (AMD EPYC).", "PBEsol relaxation (16 atoms, 36 k-points, spin-polarised, 7 steps): 19 s on 4 vCPUs (AMD EPYC).", "PBEsol relaxation (16 atoms, 128 k-points, spin-polarised, 2 steps): 9 s on 16 vCPUs (AMD EPYC).", "PBEsol DFPT Γ-point phonons, permittivity and Born charges with their ground state (16 atoms, 75 k-points, further k-points of its own for the field's response, spin-polarised): 1.9 min on 16 vCPUs (AMD EPYC).", "Together these used 8.1 vCPU-hours."]}}